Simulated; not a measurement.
{"formula": "Co(OH)2", "space_group": "C2/m", "property": "quasiparticle band gap", "method": {"name": "G₀W₀ from r²SCAN, without phonons or spin–orbit coupling, but for the values that name the coupling", "program": "VASP 6.6.1", "known_error": "In our tests on 16 magnetic insulators of 3d metals, G₀W₀ from r²SCAN missed the measured gap, mostly an optical one, by 0.35 eV on average and by 1.1 at worst, and was usually too narrow."}, "notes": ["The d orbitals of Co are filled as in the ground state, but neither r²SCAN nor G₀W₀ has a U.", "Whether the gap is direct is judged in the zone of the magnetic cell, which is twice as large as the crystal's primitive cell and folds its bands.", "Excitations within a partly filled d shell can absorb light far below this gap.", "VASP gives the quasiparticle levels, in the ground state's magnetic order, and our own scripts extrapolate them in k-points and basis and interpolate them between k-points.", "The remaining notes are on the crystal's structure and ground state.", "r²SCAN+U+rVV10 can choose the wrong magnetic order, or give one to a crystal that really has none.", "With a U, an order of the d orbitals can distort a crystal far more than it really does."], "caution": "Some of these results are doubtful; see the notes after them.", "values": {"band_gap_eV": 3.89, "gap_type": "direct, or nearly so", "least_direct_gap_eV": 3.89, "numerical_error_eV": 0.12, "band_gap_with_spin_orbit_eV": 3.89, "band_gap_in_r²SCAN_eV": 1.58, "quasiparticle_weight_at_valence_top": 0.68, "quasiparticle_weight_at_conduction_bottom": 0.83}, "structure": {"cell": {"a": 5.503, "b": 3.165, "c": 4.53, "beta": 91.09}, "sites": [["Co", "2a", 0, 0, 0], ["O", "4i", 0.3349, 0, 0.7691], ["H", "4i", 0.3355, 0, 0.5563]], "relaxed_in": "r²SCAN+U+rVV10 (U = 2.3 eV on Co)", "starting_structure": "a calculated one from the Materials Project"}, "ground_state": {"method": "r²SCAN+U+rVV10", "program": "our DFT code", "energy_above_hull_meV_per_atom": 0, "band_gap_eV": 3.2, "magnetic_order": "antiferromagnetic"}, "notes_on_the_results": {"notes": ["Other k-points, in another valley or along a flat band, lie so near an edge in energy that whether the gap is direct is too close to tell.", "By their charge within the atoms' spheres, the states at the top are 83% Co d, and those at the bottom 21% O s. At the bottom, most of the charge lies between the spheres. An empty d level lies within the error of the bottom, so which kind of state is lowest is too close to tell. In these runs r²SCAN's own gap is 1.58 eV, and these two states lie 2.48 eV apart in it. The electrons' permittivity ε∞, in the RPA on r²SCAN's orbitals, is 3.4 on the finest mesh. The quasiparticles' weights Z are 0.68 at the top and 0.83 at the bottom.", "Convergence: meshes of 9, 24 and 50 k-points, with the screening and the empty bands cut off at 100 eV, put the two edge states 3.55 eV apart. Extrapolating the mesh changes that by −0.03 eV, and extrapolating the basis by +0.38 eV. These steps are numerical, and only their sum is G₀W₀'s gap. The basis's effect was found on a coarse mesh, with cutoffs of up to 400 eV, and carried to these states by a fit on their orbitals. The gap's numerical error is about ±0.12 eV, mostly from the basis.", "With spin–orbit coupling and the spins along c, the gap is 3.89 eV. The shifts are those of like states in self-consistent r²SCAN+U, at the edges' k-points and others near them in energy. That run has a U of 4 eV, starts from the collinear filling of the d orbitals, and tries no other.", "The remaining notes are on the crystal's structure and ground state.", "The crystal's relaxation began in space group P-3m1 with 5 atoms in the primitive cell, and didn't keep that symmetry."]}, "run_times": {"this_property": ["Our DFT code, r²SCAN+U+rVV10 single point with band energies (10 atoms, 480 k-points, bands at 24 k-points, spin-polarised): 6 s on 16 vCPUs (AMD EPYC)."]}}